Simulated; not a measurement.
{"formula": "TiV2O7", "space_group": "Pa-3", "property": "vacancy", "of": {"defect": "V vacancy", "charge": 0}, "method": {"name": "r²SCAN supercell, relaxed in a fixed cell", "program": "dft", "known_error": "In 25 pure metals the vacancy's energy was 0.3 eV from the measured one on average and up to 1.1 eV off, and five vacancies other than O's in compounds with a gap were 0.2 to 1.1 eV too low; no alloy or metallic compound was checked, and of magnetic compounds only two oxides, whose O vacancies were 0.3 and 0.9 eV too high."}, "notes": ["It is in a supercell of 80 atoms that repeats every 12.1 Å.", "In the compound the chemical potential of V is at most its element's, and wherever it is lower, the vacancy costs less by as much.", "Only the neutral defect was calculated, though in a crystal with a gap a charged one may cost less.", "The remaining notes are on the crystal's structure and ground state.", "In our tests on thirteen oxides of pentavalent V, the gap in r²SCAN was from 13% narrower than the measured one to 30% wider, and more often wider."], "structure": {"cell": {"a": 8.566}, "sites": [["Ti", "4a", 0, 0, 0], ["V", "8c", 0.3812, 0.3812, 0.3812], ["O", "4b", 0.5, 0.5, 0.5], ["O", "24d", 0.0643, 0.6933, 0.4013]], "relaxed_in": "r²SCAN", "starting_structure": "a calculated one from the Materials Project"}, "values": {"formation_energy_with_its_atom_put_in_its_element_eV": 11.35, "the_same_with_no_atom_moved_eV": 17.33, "element_as": "bcc V (space group Im-3m)", "change_of_net_moment_muB": 1.0}, "ground_state": {"method": "r²SCAN", "program": "dft", "energy_above_hull_meV_per_atom": 0, "magnetic_order": "none"}, "notes_on_the_results": {"notes": ["Relaxing moves the nearest atoms: 4 O by between 0.26 Å inwards and 0.32 Å outwards. That counts only the distance from the site, and the whole move is up to 3.06 Å. The distances that shorten by 0.4 Å or more, to under 3.6 Å, are 2 O–O from 2.75 to 1.34 Å, 1 O–Ti from 4.64 to 2.92 Å, 1 O–Ti from 4.36 to 2.99 Å, 1 O–O from 2.75 to 2.20 Å, 1 O–O from 5.34 to 2.78 Å, 1 O–O from 5.40 to 2.88 Å and 3 more, which may include new bonds.", "The crystal's gap in r²SCAN is 2.40 eV, and the vacancy leaves 1.0 electrons in it, about 0.9 eV above the valence band.", "A learned potential (PET-OMat) finds the crystal itself ready to distort, which may be its own error, so DFT started from the undistorted crystal. There was no general search for other minima, and one may be lower. Five further starting structures for DFT had a new bond or two between the vacancy's anions, or one anion moved into the empty site. One of the first kind gave the lowest form. Also relaxed: the same site from a starting structure with an anion in the empty site, 0.81 eV higher (its largest move is O's 2.71 Å, its shortest new contact is O–O at 1.26 Å and its highest filled level lies about 0.4 eV above the valence band); the same site from a starting structure with bonded anions, 0.90 eV higher (its largest move is O's 2.47 Å, its shortest new contact is O–O at 1.25 Å and its highest filled level lies about 0.4 eV above the valence band); the same site from a starting structure with bonded anions, 1.60 eV higher (its largest move is O's 1.87 Å, its shortest new contact is O–O at 1.27 Å and its highest filled level lies about 2.1 eV above the valence band); the same site from the undistorted crystal, 3.47 eV higher."]}, "run_times": {"this_property": ["The learned potential PET-OMat, relaxations of a supercell with a vacancy (79 atoms, 1 defect position): 3.5 min on 16 vCPUs (AMD EPYC).", "r²SCAN relaxation in a fixed cell, 12 runs (2×2×2 k-mesh): from 55 s (80 atoms, 7 steps) to 3.4 min (79 atoms, 28 steps) on 16 vCPUs (AMD EPYC), summing to 25 min.", "r²SCAN single point, 15 runs: from 38 s (80 atoms, 16 k-points) to 5.0 min (79 atoms, 2×2×2 k-mesh, spin-polarised) on 16 vCPUs (AMD EPYC), summing to 17 min.", "r²SCAN single point, 2 runs (40 atoms): 18 s (16 k-points) and 21 s (32 k-points) on 4 vCPUs (AMD EPYC).", "Together these used 12 vCPU-hours.", "Its runs, timed or not, include those on the perfect crystal, but not any shared ones behind its element's energy."]}}